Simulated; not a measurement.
{"formula": "KGaTe3", "space_group": "P1", "property": "effective masses", "method": {"name": "r²SCAN+rVV10 without spin–orbit coupling or phonons, as the bare bands' conductivity masses, averaged over each edge's carriers at 300 K", "program": "The DFT code and BoltzTraP2 26.3.1", "known_error": "In our tests against HSE06 with spin–orbit coupling, r²SCAN's mean masses were 8% off for the electrons of 12 semiconductors and 13% off for the holes of nine, which were mostly too light."}, "notes": ["A carrier's mass is the harmonic mean over directions.", "The distance to the next band is the least at one k-point, among the states within 0.1 eV of the edge.", "Spin–orbit coupling on its heavy atoms can change the masses markedly.", "Coordinates of k are in the reciprocal axes of the conventional cell.", "The remaining notes are on the crystal's structure and ground state.", "The gap in r²SCAN+rVV10 is typically 20 to 30% too narrow, by our tests."], "values": {"electron_mass_mₑ": 1.8, "electron_masses_by_direction_mₑ": {"at 22° from [10−1]": 1.0, "at 14° from the normal to the ac plane": 2.2, "at 18° from a": 4.9}, "electron_density_of_states_mass_mₑ": 3.2, "effective_density_of_conduction_states_at_300_K_per_cm3": 1.4e+20, "conduction_bottom_at": "near k = (0.27, 0.37, 0.48)", "distance_to_the_next_conduction_band_eV": 0.39, "hole_mass_mₑ": 2.1, "hole_masses_by_direction_mₑ": {"at 6° from c": 1.1, "at 6° from the normal to the bc plane": 2.4, "at 7° from the normal to the ac plane": 11}, "hole_density_of_states_mass_mₑ": 3.8, "effective_density_of_valence_states_at_300_K_per_cm3": 1.8e+20, "valence_top_at": "near k = (−0.04, 0.15, 0.01)", "distance_to_the_next_valence_band_eV": 0.19}, "structure": {"cell": {"a": 7.352, "b": 7.879, "c": 7.809, "alpha": 60.1, "beta": 75.02, "gamma": 86.83}, "sites": [["K", "1a", 0, 0, 0], ["K", "1a", 0.3565, 0.6208, 0.7067], ["Ga", "1a", 0.3511, 0.2445, 0.3665], ["Ga", "1a", 0.8267, 0.2677, 0.4543], ["Te", "1a", 0.0658, 1.0082, 0.4591], ["Te", "1a", 0.2819, 0.6125, 0.2565], ["Te", "1a", 0.4936, 0.0895, 0.6822], ["Te", "1a", 0.609, 0.2741, 0.0442], ["Te", "1a", 0.8433, 0.5176, 0.0696], ["Te", "1a", 0.9486, 0.4897, 0.5703]], "relaxed_in": "r²SCAN+rVV10", "starting_structure": "a calculated one from the Alexandria database"}, "ground_state": {"method": "r²SCAN+rVV10", "program": "dft", "energy_above_hull_meV_per_atom": 48, "magnetic_order": "none"}, "run_times": {"this_property": ["r²SCAN+rVV10 single point with band energies, 5 runs (10 atoms, 3×3×3 k-mesh): from 11 s (bands at 76 k-points) to 58 s (bands at 299 k-points) on 16 vCPUs, summing to 3.5 min.", "r²SCAN+rVV10 single point with band energies (10 atoms, 3×3×3 k-mesh, bands at 2 k-points): 27 s on 4 vCPUs (Intel Xeon).", "BoltzTraP2, band interpolation and Boltzmann transport (10 atoms, 5 bands, 598 irreducible k-points): 6 s on 4 vCPUs (AMD EPYC).", "Together these used 59 vCPU-minutes."]}}